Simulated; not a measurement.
{"formula": "SrPdGa2Si", "space_group": "Imm2", "property": "plasma frequency and Fermi velocity", "method": {"name": "r²SCAN", "program": "The DFT code and BoltzTraP2 26.3.1", "known_error": "In our tests on 28 metals, its plasma frequencies missed the measured ones by 13% in the median and were mostly too high, most of all in the magnets Fe and FeSn, at 1.7 and 2.6 times the measured."}, "notes": ["BoltzTraP2 interpolated the bands from 331 irreducible k-points. The sums over the Fermi surface are at 300 K, without spin–orbit coupling. The plasma frequency is Drude's, unscreened. All electrons are taken to have one mean free path λ, which isn't calculated. Correlations that make electrons heavier are left out."], "values": {"plasma_frequency_eV": 4.89, "rms_fermi_velocity_1e5_m_per_s": 7.92, "resistivity_times_mean_free_path_1e-16_ohm_m2": 16.6, "lowest_plasma_frequency_eV": 4.65, "highest_plasma_frequency_eV": 5.05, "resistivity_times_mean_free_path_along_best_axis_1e-16_ohm_m2": 15.4, "resistivity_times_mean_free_path_along_worst_axis_1e-16_ohm_m2": 18.6}, "structure": {"cell": {"a": 4.212, "b": 4.301, "c": 10.693}, "sites": [["Sr", "2a", 0, 0, 0], ["Pd", "2b", 0, 0.5, 0.2595], ["Ga", "2a", 0, 0, 0.6157], ["Ga", "2b", 0, 0.5, 0.7492], ["Si", "2a", 0, 0, 0.3793]], "relaxed_in": "r²SCAN", "starting_structure": "a calculated one from the Alexandria database"}, "ground_state": {"method": "r²SCAN", "program": "dft", "energy_above_hull_meV_per_atom": 18, "magnetic_order": "none"}, "notes_on_the_results": {"notes": ["The plasma frequency is 5.05 eV along a, 4.97 along b and 4.65 along c, with a root mean square of 4.89. On their own k-mesh, these sums have 0.28 states per eV and atom at the Fermi level.", "The resistivity times λ is 15.4 × 10⁻¹⁶ Ω m² along a, 16.2 along b and 18.6 along c, with a harmonic mean of 16.6."]}, "run_times": {"this_property": ["r²SCAN single point with band energies, 3 runs (5 atoms, 480 k-points): from 19 s (bands at 152 k-points) to 26 s (bands at 320 k-points) on 4 vCPUs (AMD EPYC), summing to 65 s.", "BoltzTraP2, band interpolation and Boltzmann transport, 2 runs (5 atoms, 3 bands): 10 s (331 irreducible k-points) and 11 s (152 irreducible k-points) on 4 vCPUs (AMD EPYC).", "Together these used 5.7 vCPU-minutes."]}}